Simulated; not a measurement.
{"material": "A free film of monoclinic (P2₁/c) HfO2 with (111) faces, 2 layers of cations thick, at its crystal's own lattice, with 4 × (O replaced by 2 F) on each face of the cell", "series": ["A free film of monoclinic (P2₁/c) HfO2 with (111) faces, 2 layers of cations thick, at its crystal's own lattice, with both faces ended alike. What changes is the ending.", "A free film of monoclinic (P2₁/c) HfO2 with (111) faces, at its crystal's own lattice, with 4 × (O replaced by 2 F) on each face of the cell. What changes is the thickness.", "A free film of HfO2 with faces that come from the fluorite cube's {111}, 2 layers of cations thick, at its crystal's own lattice, with 4 × (O replaced by 2 F) on each face of the cell. What changes is the phase and its face.", "A free film of a compound in the phase monoclinic (P2₁/c) with (111) faces, 2 layers of cations thick, at its crystal's own lattice, with 4 × (O replaced by 2 F) on each face of the cell. What changes is the compound."], "method": "Plane-wave PAW DFT in VASP 6.6.1, with static nuclei and a 600 eV cutoff, on a neutral periodic film of Hf8F16O8 with 14 Å of vacuum and a dipole correction. It was cut from the crystal's r²SCAN+rVV10 structure (indexed on a cell of 5.087, 5.183 and 5.249 Å at 90.0°, 99.3° and 90.0°), with a face of 7.262 × 7.377 Å at 114.9°. Energies are on a 1×2 k-mesh that is shifted off Γ. Levels are on a 2×2 one with Γ, which can miss a band's edge, and so are HSE06's energies, as differences from r²SCAN+rVV10's. One-shot HSE06 is HSE06's energy and levels on r²SCAN+rVV10's orbitals, without self-consistency. There is no vibrational energy, substrate or electrode. The learned potential PET-MAD, with an electrostatic term of ours, relaxed 699 arrangements of a face on 1 cut of the crystal, with the inside held, and then 39 whole films. It also relaxed 3 starts made from the forms that like films take at another thickness or strain, in a smaller cell or in a like compound. With steps from PET-MAD, r²SCAN+rVV10 relaxed 5 structures, and this is the lowest that keeps the phase. The others ended +0.07, +0.21, -0.48 and -1.13 eV from it. No larger cell was searched, and no other phase unless this film or a like one fell into it. Every atom was free, with no symmetry. The other functionals' values are single points on that structure and on its crystal's. By our own marks, a film keeps its phase if at most a twentieth of its middle layers' bonds break, as few are new, and as vectors they lie within 0.42 Å of the crystal's on average. A bond that moves by over 1.2 Å counts as broken.", "known_errors": ["We have no measured energy for this sort of ending.", "The crystals' ionisation energies in HSE06, one-shot or self-consistent, against 9 from photoemission on oxides and GaN: 7% off on average (our mark is 10%), and 3 are too large in size; the changes between them are 71% off (mark 50%), and 24 of 27 go the right way. This missed our marks.", "A search with twice the effort, from another seed, found a lower form, by over 0.02 J/m², in 3 of 34 films with an ending or moved ions that keep their phase. The largest gain was 0.09 J/m², or 8% of their mean surface energy.", "The records give the forms so found, but a film with no such start may have missed as much.", "In PBEsol, Quantum ESPRESSO's energies for each area differ from VASP's by 1.1% on average, in 82 of our bare films.", "On average over the 348 of our bare HfO2 films that had both, one-shot HSE06 differs from self-consistent HSE06 by 0.3% in the energy for each area, +0.05 eV (+0.6%) in the ionisation energy and +0.13 eV (+2.5%) in the gap.", "Another code, our DFT code, with its own PAW files, puts the polar, antipolar and tetragonal crystals' r²SCAN+rVV10 energies over the monoclinic's within 2.1 meV per cation of VASP's, and within 3.5%."], "doubts": ["Some of these results are doubtful; see the notes after them."], "thickness_at_the_crystal's_density_nm": 0.56, "r²SCAN+rVV10_phase": "Of the 28 bonds that its middle has as cut, it has broken 0, and it has made 0 new. As vectors they lie 0.19 Å from the crystal's. The coordination there is 6.3. So it keeps its phase. It is only metastable, as another film that was found lies 1.13 eV a cell (141 meV per cation) lower in r²SCAN+rVV10, at the same lattice. Of the 19 bonds that that one's middle has as cut, it has broken 1, and it has made 0 new. As vectors they lie 0.34 Å from the crystal's. The coordination there is 6.1. So it narrowly fails our marks, and is counted as having left its phase, though it may only be a distorted form of that.", "energies": {"about": "The film's energy over that of its crystal and the gases, for the area of its two faces, so it's their mean. The cell takes up 16 HF and gives off 8 H2O, as free molecules at 0 K.", "surface_energy_J_per_m2": {"r²SCAN+rVV10": -0.71, "r²SCAN": -0.822, "PBEsol": -0.612, "LDA": -0.775, "one-shot HSE06": -0.628, "HSE06": -0.631}, "the_compound's_usual_phase": "monoclinic (P2₁/c)", "the_film's_energy_over_that_phase's_crystal_and_the_gases_meV_per_cation": {"r²SCAN+rVV10": -538.2, "r²SCAN": -623.4, "PBEsol": -463.7, "LDA": -587.6, "one-shot HSE06": -476.0, "HSE06": -478.4}, "coverage": "8.23 × (O replaced by 2 F) per nm²", "energy_of_the_change_from_the_bare_film_eV": {"for": "each (O replaced by 2 F)", "r²SCAN+rVV10": -1.814, "r²SCAN": -1.728, "PBEsol": -1.503, "LDA": -1.812, "one-shot HSE06": -1.48, "HSE06": -1.479, "methods_agree_on_the_sign": "yes"}}, "r²SCAN+rVV10_stress": {"about": "The film's stress beyond its crystal's, as the mean of its two faces. It's positive where a face would shrink, and x is along the cell's first axis.", "surface_stress_N_per_m": {"xx": -1.75, "yy": 0.3, "xy": 0.84}}, "levels_eV": {"the_top's_vacuum_over_the_bottom's": {"r²SCAN+rVV10": 0.0, "r²SCAN": 0.0, "PBEsol": 0.0, "LDA": 0.0, "HSE06": 0.0}, "about_the_edges": "Against the vacuum beside each face. The film's own edges are its last filled and first empty levels, wherever in the film they lie. The crystal's edges are those of the bulk, placed by the mean potential at the middle layers' cations, so they leave out surface states and confinement.", "the_film's_own_edges": {"r²SCAN+rVV10": {"top": {"ionisation_energy": 10.35, "electron_affinity": 4.88}, "bottom": {"ionisation_energy": 10.35, "electron_affinity": 4.88}, "gap": 5.47}, "one-shot HSE06": {"top": {"ionisation_energy": 11.17, "electron_affinity": 4.31}, "bottom": {"ionisation_energy": 11.17, "electron_affinity": 4.3}, "gap": 6.86}, "HSE06": {"top": {"ionisation_energy": 11.3, "electron_affinity": 4.55}, "bottom": {"ionisation_energy": 11.3, "electron_affinity": 4.55}, "gap": 6.75}}, "the_crystal's_edges": {"r²SCAN+rVV10": {"top": {"ionisation_energy": 10.15, "electron_affinity": 5.59}, "bottom": {"ionisation_energy": 10.15, "electron_affinity": 5.59}, "gap": 4.56}, "one-shot HSE06": {"top": {"ionisation_energy": 10.88, "electron_affinity": 5.13}, "bottom": {"ionisation_energy": 10.88, "electron_affinity": 5.13}, "gap": 5.75}, "HSE06": {"top": {"ionisation_energy": 11.03, "electron_affinity": 5.38}, "bottom": {"ionisation_energy": 11.03, "electron_affinity": 5.38}, "gap": 5.65}}, "change_in_the_crystal's_ionisation_energy_from_the_bare_film_as_the_faces'_mean": {"r²SCAN+rVV10": 2.81, "one-shot HSE06": 2.8, "HSE06": 2.98, "methods_agree_on_the_sign": "yes"}}, "r²SCAN+rVV10_structure": {"about": "Coordinations are Hoppe's effective ones, with their weighted bond lengths. An anion's charge is Bader's, with its hydrogens'. A face's anions are those down to 1.2 Å under its outer layer of cations.", "space_group_within_0.05_A": "P-1", "its_cut_leaves_two_like_faces": true, "the_crystal": {"coordination": 6.8, "bond_A": 2.125, "bader_charge_e": 2.65, "anions": ["4 O on 3 cations at 2.08 Å, -1.30 e", "4 O on 4 cations at 2.19 Å, -1.35 e"]}, "layers_of_cations_from_the_top": {"coordination": [6.3, 6.3], "bond_A": [2.074, 2.074], "bader_charge_e": [2.73, 2.73]}, "spacings_between_them_A": [2.82], "their_changes_from_the_crystal's_percent": [0.3], "each_face's_anions_and_any_foreign_ones_inside": {"top": ["4 F on 1 cation at 1.91 Å, -0.67 e", "2 F on 2 cations at 2.08 Å, -0.73 e", "2 F on 3 cations at 2.19 Å, -0.76 e", "1 O on 3 cations at 2.07 Å, -1.28 e", "2 O on 4 cations at 2.21 Å, -1.34 e"], "bottom": ["4 F on 1 cation at 1.91 Å, -0.67 e", "2 F on 2 cations at 2.08 Å, -0.73 e", "2 F on 3 cations at 2.19 Å, -0.76 e", "1 O on 3 cations at 2.07 Å, -1.28 e", "2 O on 4 cations at 2.21 Å, -1.34 e"]}, "cell_A": [[7.262, 0.0, 0.0], [-3.105, 6.691, 0.0], [0.0, 0.0, 20.7]], "fractional_positions": {"F": "0.9253 0.0117 0.6621; 0.3052 0.8314 0.6551; 0.8350 0.4653 0.6474; 0.4064 0.2352 0.6253; 0.5904 0.6989 0.6098; 0.1058 0.3454 0.6078; 0.6505 0.0782 0.5934; 0.0177 0.8074 0.5834; 0.6315 0.3138 0.4166; 0.9988 0.0430 0.4066; 0.5434 0.7758 0.3922; 0.0589 0.4223 0.3902; 0.2428 0.8860 0.3747; 0.8143 0.6558 0.3526; 0.3442 0.2898 0.3449; 0.7239 0.1095 0.3379", "Hf": "0.3513 0.9658 0.5746; 0.9080 0.0303 0.5713; 0.4039 0.4590 0.5648; 0.9369 0.4988 0.5618; 0.7124 0.6224 0.4382; 0.2453 0.6622 0.4352; 0.7412 0.0909 0.4287; 0.2980 0.1554 0.4254", "O": "0.2660 0.6588 0.5389; 0.6598 0.4575 0.5297; 0.2046 0.1280 0.5267; 0.9042 0.2561 0.5063; 0.7450 0.8651 0.4937; 0.4447 0.9932 0.4733; 0.9894 0.6637 0.4703; 0.3832 0.4624 0.4611"}}, "notes_on_the_results": {"doubts": ["Any faces with which it leaves its phase are passed over, so its faces needn't be those that it has at other thicknesses.", "No barrier towards the lower film was calculated, so this one may only rest on a shoulder on the way there."]}, "run_times": ["a crystal's r²SCAN+rVV10 relaxation in VASP, with steps from PET-MAD, 3 runs (12 to 24 atoms): 415 to 482 s each on 16 vCPUs (AMD EPYC).", "a search of the faces with the learned potential PET-MAD, 5 runs (24 to 32 atoms): 86 to 299 s each on 16 vCPUs (AMD EPYC, Intel Xeon).", "a film's r²SCAN+rVV10 relaxation in VASP, with steps from PET-MAD, 6 runs (24 to 32 atoms): 332 to 1,197 s each on 16 vCPUs (AMD EPYC, Intel Xeon).", "relaxations with the learned potential PET-MAD, 3 runs (32 atoms): 26 to 40 s each on 8 vCPUs (AMD EPYC).", "a film's single points in VASP, in r²SCAN+rVV10, r²SCAN, PBEsol and the LDA, with Bader's charges by critic2, 2 runs (24 to 32 atoms): 277 to 392 s each on 16 vCPUs (AMD EPYC, Intel Xeon).", "a film's one-shot HSE06 single point in VASP, after one in r²SCAN+rVV10, 2 runs (24 to 32 atoms): 258 to 389 s each on 16 vCPUs (AMD EPYC, Intel Xeon).", "a film's HSE06 single point in VASP, after one in r²SCAN+rVV10 (32 atoms): 3,024 s on 32 vCPUs (AMD EPYC).", "a crystal's single points in VASP, in r²SCAN+rVV10, r²SCAN, PBEsol and the LDA, with Bader's charges by critic2 (12 atoms): 330 s on 8 vCPUs (AMD EPYC).", "a crystal's one-shot HSE06 single point in VASP, after one in r²SCAN+rVV10, 2 runs (12 atoms): 135 to 345 s each on 8 vCPUs (AMD EPYC).", "a crystal's HSE06 single point in VASP, after one in r²SCAN+rVV10, 2 runs (12 atoms): 583 to 718 s each on 32 vCPUs (AMD EPYC, Intel Xeon).", "a crystal's single points in VASP, in r²SCAN+rVV10, r²SCAN, PBEsol and the LDA, with Bader's charges by critic2 (12 atoms): 176 s on 16 vCPUs (AMD EPYC).", "a film's HSE06 single point in VASP, after one in r²SCAN+rVV10 (24 atoms): 1,189 s on 16 vCPUs (Intel Xeon).", "a crystal's r²SCAN+rVV10 relaxation in VASP, with steps from PET-MAD, 6 runs (12 atoms): 264 to 519 s each on 8 vCPUs (AMD EPYC).", "a molecule's r²SCAN+rVV10 relaxation in VASP, and its single points in the other functionals, 2 runs (2 to 3 atoms): 457 to 496 s each on 16 vCPUs (AMD EPYC)."]}